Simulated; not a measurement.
{"formula": "MnTiO3", "space_group": "Pnma", "property": "effective masses", "method": {"name": "r²SCAN+U without spin–orbit coupling or phonons, as the bare bands' conductivity masses, averaged over each edge's carriers at 300 K", "program": "The DFT code and BoltzTraP2 26.3.1"}, "notes": ["A carrier's mass is the harmonic mean over directions.", "The distance to the next band is the least at one k-point, among the states within 0.1 eV of the edge.", "The moments are held in their order, which a real crystal may have lost at 300 K. Another order, even of nearly the same energy, can halve or double a heavy mass.", "These masses can depend strongly on the U, and with the same U two codes differed by a quarter in one of our tests. Real carriers in such a crystal may hop as small polarons, which are left out.", "Coordinates of k are in the reciprocal axes of the conventional cell.", "The remaining notes are on the crystal's structure and ground state.", "A real form can lie above another if it is made at high pressure or temperature. DFT can also misrank two forms, as r²SCAN puts rutile above anatase, and hcp Co above bcc.", "In our tests on oxides of divalent Mn or Ni, the gap in r²SCAN with a U was mostly too narrow, by up to 1.8 eV.", "r²SCAN+U can choose the wrong magnetic order, or give one to a crystal that really has none."], "caution": "Some of these results are doubtful; see the notes after them.", "values": {"electron_mass_mₑ": 1.3, "electron_masses_by_direction_mₑ": {"along a": 1.3, "along c": 1.3, "along b": 1.3}, "electron_density_of_states_mass_mₑ": 1.7, "effective_density_of_conduction_states_at_300_K_per_cm3": 5.8e+19, "conduction_bottom_at": "Γ", "distance_to_the_next_conduction_band_of_its_spin_eV": 0.02, "hole_mass_mₑ": 4.7, "hole_masses_by_direction_mₑ": {"along c": 2.7, "along a": 5.4, "along b": 12}, "hole_density_of_states_mass_mₑ": 10, "effective_density_of_valence_states_at_300_K_per_cm3": 8.5e+20, "valence_top_at": "near k = (0.11, 0.38, 0.44)", "distance_to_the_next_valence_band_of_its_spin_eV": 0.0}, "structure": {"cell": {"a": 5.35, "b": 7.494, "c": 5.158}, "sites": [["Mn", "4c", 0.0527, 0.25, 0.4874], ["Ti", "4a", 0, 0, 0], ["O", "4c", 0.4545, 0.25, 0.6146], ["O", "8d", 0.1946, 0.5602, 0.6904]], "relaxed_in": "r²SCAN+U (U = 1.7 eV on Mn and 1.4 eV on Ti)", "starting_structure": "a calculated one from the Materials Project"}, "ground_state": {"method": "r²SCAN+U", "program": "dft", "energy_above_hull_meV_per_atom": 51, "magnetic_order": "antiferromagnetic"}, "notes_on_the_results": {"notes": ["The valence band comes within 0.02 eV of its top at a point near k = (0.1, 0.38, 0.42) too.", "The remaining notes are on the crystal's structure and ground state.", "The crystal lies 51 meV per atom above another structure of this formula, a measured one (COD 9007384) in space group R-3."], "on_the_method": {"known_error": "We have no test on magnets or on bands as narrow as its holes', whose masses depend strongly on the functional and the U, and whose real carriers often hop as small polarons."}}, "run_times": {"this_property": ["r²SCAN+U single point with band energies, 6 runs (20 atoms, 200 k-points, spin-polarised): from 16 s (bands at 1 k-point) to 50 s (bands at 320 k-points) on 16 vCPUs (AMD EPYC), summing to 3.5 min.", "BoltzTraP2, band interpolation and Boltzmann transport (20 atoms, 16 bands, 595 irreducible k-points): 10 s on 4 vCPUs (AMD EPYC).", "Together these used 57 vCPU-minutes."]}}